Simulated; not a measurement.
{"material": "amorphous SiO₂/largely crystalline HfO₂ with an oxide layer of 75% Na and 25% Tb", "family": "dipole layers between amorphous silica and largely crystalline hafnia", "design": {"dopant": "Na", "codopant": "Tb", "share": 25}, "added_cations_1e14_per_cm2": {"Na": 5.44, "Tb": 1.81}, "method": "Learned potentials made this structure. NEP89 quenched the two films, and PET-MAD relaxed them, and then, with every mass set to 25 u, melted the middle of the stack at 5000 K, held it at 3200 K for 4.5 ps, cooled it to 1400 K in 9 ps and then to 100 K, and relaxed it. r²SCAN in our DFT code at 500 eV (PAW, Γ point, dipole correction) then relaxed it for up to 12 steps, towards 0.12 eV/Å. Atoms tagged 0 stayed where the potentials put them, and those tagged 2 moved as one body. The undoped stacks' and crystalline oxides' values were calculated beforehand in our DFT code, with the same PAW files. A threshold shift is the vacuum step of a blank, which is the same stack with a layer of HfO₂, less this stack's. The learned potential is poor for open 4f shells, so it melted Y in place of Tb, and only the DFT relaxation tells the two apart. There Tb is trivalent, with its 4f electrons held in the core, so their levels are left out of the gap.", "check_against_measurements": "This method missed its check: for six elements, differences between mean shifts were 0.32 V off, where 0.25 was allowed and predicting no change gives 0.44. That supports a large change's direction, and not its size. The other quantities are unchecked. No measured shift was compared for Na. No measured shift was compared for Tb.", "limits": "There is no silicon channel, gate metal or fixed charge, and the layer was put at the interface by hand. The potentials have no explicit long-range electrostatics. PET-MAD's energies favour large dipoles more than r²SCAN's do, so it probably exaggerates differences between layers. The slab's free faces can set its gap. The melt's height is fixed by an assumed volume for each oxide, which the added thickness mostly repeats.", "note": "This is one small glass. Its step scatters from glass to glass by 0.6 to 1.2 V, depending on the layer, so only the mean of many is a prediction. A state's shares are as our DFT code divides it among the atoms, and another division would give other shares.", "caution": "Some of these results are doubtful; see the notes after them.", "zero_of_the_shifts": "The blank only adds HfO₂ to HfO₂, which should shift nothing, yet its vacuum step lies 0.26 ± 0.05 V from that of the stack with no layer, for an unknown cause. So the zero of these shifts is unsure by about that much, and those from the blank were mostly more negative than the measured ones.", "threshold_shift_of_all_cells_V": {"mean": -1.317, "standard_error": 0.083, "cells": 126, "mean_from_the_stack_with_no_layer": -1.059}, "r2SCAN": {"vacuum_step_hafnia_less_silica_eV": -1.085, "slab_gap_eV": 3.977, "highest_filled_state_shares": {"O": 0.94, "Si": 0.0, "Hf": 0.06, "Na": 0.0, "Tb": 0.0}, "lowest_empty_state_shares": {"O": 0.4, "Si": 0.0, "Hf": 0.59, "Na": 0.0, "Tb": 0.0}, "threshold_shift_V": 0.201, "largest_force_left_eV_per_angstrom": 0.122, "dopants": {"Na": {"effective_coordination_number": 3.48, "oxygen_bond_angstrom": 2.348, "share_of_its_oxygens_on_Si": 0.61, "share_of_its_oxygens_on_Hf": 0.44}, "Tb": {"effective_coordination_number": 5.65, "oxygen_bond_angstrom": 2.286, "share_of_its_oxygens_on_Si": 0.58, "share_of_its_oxygens_on_Hf": 0.42}}, "Si_O_Si_bridges": 43, "oxygens_on_one_Si": 10, "O_O_bonds": 0}, "structure_from_the_learned_potentials": {"cell_angstrom": [10.5, 10.5, 28.0], "elements": "O Si O O O O Si O O O Si O O Si O O Si Si Si O O Si O O O Si Si O Si O O O Si O O Si Si O O Si O Si O Si O O O O Si Si O O Si O O Si O O Si O O O O O O O Si O O O Si O O O Hf O O O O O Hf O O Hf O O Hf O O O Hf O O O Hf O O O Hf O Hf O O O O O O O O O O O Hf O O Hf Hf Hf O O Hf O O Hf Hf Hf Hf Hf Hf Hf O O O Hf Hf Hf O O O O O O Hf O Na O O Na Tb Na Na Tb O O O Na O Na", "tags": "01001000101100110111010010110011010010011000100000010010000101110110111111221222111211221221211221211122211212222211212222212122211111112111121211111111111111", "positions_angstrom": [[7.891, 5.193, 6.288], [9.269, 1.89, 10.508], [6.822, 0.282, 8.017], [1.609, 0.13, 7.968], [3.196, 5.092, 9.991], [0.536, 1.276, 5.846], [8.693, 3.921, 6.952], [8.406, 7.182, 7.989], [6.282, 0.203, 12.663], [0.491, 7.145, 7.881], [9.971, 4.452, 9.781], [7.79, 1.729, 9.844], [2.058, 3.404, 5.338], [9.74, 7.282, 8.928], [1.012, 4.047, 9.791], [6.917, 8.605, 9.804], [4.563, 2.6, 8.226], [5.152, 9.966, 11.72], [2.201, 7.575, 11.74], [9.686, 6.02, 9.944], [5.439, 8.671, 7.721], [3.446, 0.257, 14.139], [3.94, 5.146, 5.199], [1.858, 6.798, 5.608], [2.903, 7.568, 10.238], [4.308, 0.776, 5.898], [6.183, 7.428, 10.715], [2.053, 1.62, 10.087], [6.03, 9.64, 8.871], [7.02, 7.79, 5.815], [9.83, 1.063, 11.748], [6.704, 10.167, 15.247], [7.302, 1.797, 8.284], [9.954, 8.504, 9.955], [4.41, 7.724, 5.453], [0.564, 7.515, 6.285], [10.355, 8.228, 11.548], [9.622, 7.086, 5.657], [4.414, 2.258, 5.149], [2.579, 3.576, 10.379], [3.726, 10.34, 12.491], [1.221, 1.483, 8.77], [6.127, 2.892, 8.324], [3.434, 6.524, 5.935], [6.93, 6.245, 11.453], [3.928, 3.719, 7.272], [5.436, 10.142, 5.54], [4.317, 1.161, 7.489], [8.194, 6.815, 6.409], [3.628, 3.622, 5.683], [8.135, 2.38, 7.0], [0.744, 6.822, 11.727], [0.884, 2.815, 6.267], [3.536, 6.479, 7.545], [10.143, 1.537, 9.157], [1.424, 10.497, 6.346], [8.848, 4.271, 8.512], [2.868, 0.084, 5.61], [5.616, 8.594, 6.104], [9.277, 3.502, 10.906], [0.703, 9.109, 6.027], [9.191, 8.396, 12.562], [2.434, 3.211, 11.939], [5.134, 10.346, 10.105], [10.112, 3.799, 6.178], [3.983, 2.856, 9.688], [3.64, 6.439, 9.248], [1.507, 2.741, 7.783], [5.224, 6.66, 9.589], [1.343, 9.091, 11.763], [6.23, 0.846, 14.217], [5.354, 8.355, 11.818], [0.94, 9.215, 17.816], [7.236, 5.031, 14.703], [10.124, 0.794, 21.322], [8.376, 10.178, 21.035], [1.022, 4.197, 17.964], [6.624, 9.856, 22.846], [8.375, 7.454, 20.843], [8.372, 2.205, 20.835], [10.391, 5.062, 16.609], [1.184, 5.245, 15.012], [9.847, 3.182, 15.564], [4.873, 8.709, 22.424], [10.114, 6.539, 19.195], [8.572, 9.08, 17.919], [1.373, 8.71, 22.427], [1.372, 4.932, 21.037], [1.141, 6.779, 16.965], [4.873, 10.179, 21.032], [8.373, 3.456, 22.421], [8.092, 1.562, 17.091], [8.374, 4.93, 21.035], [3.353, 8.596, 18.62], [8.282, 7.201, 18.544], [3.124, 2.163, 22.791], [3.128, 7.415, 22.8], [3.917, 6.812, 16.412], [6.623, 6.043, 21.326], [5.022, 0.547, 17.384], [10.237, 8.532, 16.375], [9.737, 10.31, 15.535], [4.871, 4.931, 21.036], [6.62, 7.415, 22.794], [6.622, 2.164, 22.789], [3.082, 6.112, 19.195], [8.603, 4.232, 17.544], [4.87, 7.456, 20.84], [6.55, 6.355, 19.12], [4.871, 2.205, 20.835], [10.12, 2.162, 22.794], [1.373, 10.18, 21.034], [3.123, 0.794, 21.32], [1.37, 7.458, 20.845], [3.477, 9.546, 15.194], [8.126, 2.738, 18.833], [8.375, 8.708, 22.426], [2.298, 6.884, 15.081], [3.122, 9.856, 22.847], [1.37, 2.207, 20.837], [4.872, 3.456, 22.421], [10.125, 9.855, 22.85], [10.121, 7.413, 22.803], [1.587, 7.467, 18.775], [10.123, 6.046, 21.329], [10.045, 1.451, 16.5], [1.372, 3.458, 22.423], [6.625, 0.793, 21.319], [3.122, 6.046, 21.328], [6.87, 10.217, 17.31], [10.095, 1.695, 18.842], [6.48, 3.527, 19.378], [7.204, 2.104, 14.316], [7.422, 3.512, 15.804], [4.704, 7.112, 18.291], [1.425, 2.499, 18.757], [6.622, 4.604, 22.849], [6.755, 0.951, 19.153], [0.897, 8.22, 14.84], [9.085, 6.795, 16.664], [6.074, 8.393, 17.505], [10.122, 4.603, 22.851], [5.168, 2.214, 18.595], [3.121, 4.604, 22.851], [8.52, 6.307, 13.132], [2.061, 1.058, 14.076], [5.782, 3.173, 16.91], [5.842, 4.857, 12.983], [2.981, 10.275, 17.283], [1.624, 3.364, 14.024], [5.437, 8.119, 15.193], [1.53, 0.88, 11.998], [1.509, 1.493, 17.014], [3.191, 1.505, 19.068], [2.982, 7.147, 13.09], [6.784, 4.763, 9.681], [4.68, 1.279, 14.45], [8.752, 10.346, 13.392]]}, "structure_after_r2SCAN": {"cell_angstrom": [10.5, 10.5, 28.0], "elements": "O Si O O O O Si O O O Si O O Si O O Si Si Si O O Si O O O Si Si O Si O O O Si O O Si Si O O Si O Si O Si O O O O Si Si O O Si O O Si O O Si O O O O O O O Si O O O Si O O O Hf O O O O O Hf O O Hf O O Hf O O O Hf O O O Hf O O O Hf O Hf O O O O O O O O O O O Hf O O Hf Hf Hf O O Hf O O Hf Hf Hf Hf Hf Hf Hf O O O Hf Hf Hf O O O O O O Hf O Na O O Na Tb Na Na Tb O O O Na O Na", "tags": "01001000101100110111010010110011010010011000100000010010000101110110111111221222111211221221211221211122211212222211212222212122211111112111121211111111111111", "positions_angstrom": [[7.891, 5.193, 6.288], [9.277, 1.919, 10.445], [6.822, 0.282, 8.017], [1.609, 0.13, 7.968], [3.268, 5.196, 10.036], [0.536, 1.276, 5.846], [8.693, 3.921, 6.952], [8.406, 7.182, 7.989], [6.36, 0.639, 12.31], [0.491, 7.145, 7.881], [10.002, 4.483, 9.744], [7.781, 1.779, 9.838], [2.058, 3.404, 5.338], [9.74, 7.282, 8.928], [1.063, 4.168, 9.702], [6.999, 8.693, 9.768], [4.563, 2.6, 8.226], [5.239, 10.178, 11.588], [2.244, 7.826, 11.517], [9.688, 6.039, 9.97], [5.439, 8.671, 7.721], [3.717, 0.524, 13.894], [3.94, 5.146, 5.199], [1.858, 6.798, 5.608], [2.877, 7.73, 10.011], [4.308, 0.776, 5.898], [6.247, 7.562, 10.693], [1.969, 1.646, 10.134], [6.03, 9.64, 8.871], [7.02, 7.79, 5.815], [9.796, 1.081, 11.682], [7.008, 10.956, 14.81], [7.302, 1.797, 8.284], [9.898, 8.558, 9.893], [4.41, 7.724, 5.453], [0.564, 7.515, 6.285], [10.405, 8.417, 11.464], [9.622, 7.086, 5.657], [4.414, 2.258, 5.149], [2.579, 3.686, 10.354], [3.805, 10.558, 12.297], [1.221, 1.483, 8.77], [6.127, 2.892, 8.324], [3.434, 6.524, 5.935], [6.989, 6.359, 11.369], [3.928, 3.719, 7.272], [5.436, 10.142, 5.54], [4.317, 1.161, 7.489], [8.194, 6.815, 6.409], [3.628, 3.622, 5.683], [8.135, 2.38, 7.0], [0.818, 7.03, 11.633], [0.884, 2.815, 6.267], [3.536, 6.479, 7.545], [10.12, 1.563, 9.085], [1.424, 10.497, 6.346], [8.848, 4.271, 8.512], [2.868, 0.084, 5.61], [5.616, 8.594, 6.104], [9.363, 3.516, 10.874], [0.703, 9.109, 6.027], [9.288, 8.548, 12.543], [2.394, 3.339, 11.913], [5.081, 10.383, 9.977], [10.112, 3.799, 6.178], [3.924, 2.894, 9.662], [3.666, 6.522, 9.214], [1.507, 2.741, 7.783], [5.22, 6.811, 9.626], [1.371, 9.312, 11.52], [6.362, 1.517, 13.754], [5.563, 8.59, 11.832], [1.04, 10.128, 17.222], [7.034, 5.912, 14.378], [10.207, 1.783, 20.78], [8.459, 11.167, 20.494], [0.989, 5.111, 17.561], [6.707, 10.845, 22.305], [8.458, 8.443, 20.301], [8.455, 3.193, 20.294], [10.468, 5.912, 16.101], [1.438, 5.956, 14.683], [9.933, 4.0, 15.019], [4.956, 9.697, 21.882], [10.184, 7.521, 18.653], [8.77, 10.042, 17.362], [1.456, 9.699, 21.886], [1.455, 5.92, 20.496], [1.24, 7.636, 16.486], [4.956, 11.168, 20.491], [8.456, 4.444, 21.88], [8.122, 2.45, 16.532], [8.457, 5.918, 20.494], [3.461, 9.482, 17.979], [8.348, 8.182, 17.981], [3.208, 3.152, 22.25], [3.211, 8.403, 22.258], [4.197, 7.349, 16.054], [6.706, 7.032, 20.785], [5.123, 1.317, 16.918], [10.416, 9.37, 15.752], [9.943, 11.161, 14.903], [4.954, 5.92, 20.495], [6.703, 8.404, 22.253], [6.705, 3.152, 22.248], [3.15, 7.06, 18.696], [8.621, 5.082, 16.931], [4.952, 8.444, 20.298], [6.675, 7.225, 18.648], [4.954, 3.193, 20.294], [10.203, 3.151, 22.253], [1.456, 11.168, 20.493], [3.206, 1.783, 20.779], [1.453, 8.446, 20.304], [3.9, 9.819, 14.924], [8.21, 3.63, 18.295], [8.458, 9.696, 21.884], [2.579, 7.612, 14.79], [3.205, 10.845, 22.306], [1.453, 3.196, 20.296], [4.955, 4.444, 21.88], [10.208, 10.843, 22.309], [10.204, 8.401, 22.262], [1.677, 8.423, 18.251], [10.206, 7.034, 20.788], [10.08, 2.28, 15.96], [1.454, 4.446, 21.882], [6.708, 1.781, 20.778], [3.205, 7.034, 20.787], [6.989, 11.048, 16.839], [10.16, 2.534, 18.327], [6.533, 4.413, 18.697], [7.114, 2.928, 13.745], [7.338, 4.303, 15.308], [4.835, 7.972, 17.856], [1.465, 3.388, 18.215], [6.705, 5.592, 22.308], [6.863, 1.864, 18.628], [1.252, 9.041, 14.369], [9.188, 7.69, 16.096], [6.37, 9.15, 17.065], [10.206, 5.592, 22.31], [5.212, 3.051, 18.026], [3.204, 5.592, 22.31], [8.67, 6.36, 12.795], [2.316, 1.259, 14.154], [5.66, 3.947, 16.279], [5.395, 5.578, 12.852], [3.012, 11.189, 16.658], [1.952, 3.868, 14.038], [6.181, 8.072, 14.832], [1.455, 1.072, 12.129], [1.544, 2.493, 16.437], [3.241, 2.378, 18.521], [3.175, 7.486, 12.785], [6.807, 4.763, 9.752], [4.794, 1.728, 14.058], [8.571, 10.476, 13.113]]}, "notes_on_the_results": {"known_limit": "Where our DFT code holds a lanthanide's 4f shell in the core, it uses pslibrary's PAW files with an added f projector. That projector was set by agreement with VASP, so a repeat in VASP isn't wholly independent. "}, "run_times": ["melt and quench of 2 cells with the learned potential PET-MAD, 64 runs (158 atoms): 2,491 to 6,196 s each on 4 vCPUs (AMD EPYC, Intel Xeon).", "r²SCAN relaxation in our DFT code, 127 runs (158 atoms): 100 to 1,220 s each on 16 vCPUs (AMD EPYC, Intel Xeon).", "HSE06 single point in our DFT code, 4 runs (158 atoms): 748 to 918 s each on 16 vCPUs (Intel Xeon)."]}